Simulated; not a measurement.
{"formula": "CsNa2Be6(BO3)5", "space_group": "C2", "property": "lattice thermal conductivity", "of": {"temperature_K": 300}, "method": {"name": "the phonons' Boltzmann equation with three-phonon, four-phonon and isotope scattering, and wave-like tunnelling between branches, on forces from r²SCAN", "program": "The DFT code, and phono3py 4.13, with our own scripts for the force constants, the four-phonon rates and the isotopes' scattering", "known_error": "In our test of r²SCAN near 300 K on 44 crystals that are bonded in three dimensions, it lay typically 13% above single crystals' measured values and 50% above polycrystals', and one in ten was off by a factor of 2. Our first tests had four-phonon rates from the quartic constants alone. With this record's method, on r²SCAN's or r²SCAN+rVV10's forces from the DFT code, 68 crystals' conductivities near 300 K lay a median of 12% above their measured values, and missed them by a factor of 1.3 on average. Most of those have no molecular ion."}, "notes": ["The conductivity is a mean over directions, for the perfect lattice as it is at 0 K, whether or not that survives to this temperature.", "The force constants were fitted to the forces in 142 randomly displaced supercells, with Born charges found by perturbation theory with r²SCAN.", "The strongest bonds set the cubic forces' share, which says little of a loosely held atom.", "The carriers' medians are weighted by the heat that each mode carries, and that of the free path needn't be the product of the other two. These medians follow whichever modes still carry the heat, so more scattering can raise them.", "Branches are counted from the lowest at each wavevector.", "The phonons' mesh has 162 wavevectors, and a listed mode's share of the heat is that of all its equivalent wavevectors together. The modes nearest Γ also stand for the longer waves that the mesh misses, so their shares, and those of the lowest frequencies, depend on the mesh.", "Tunnelling between branches is in the conductivity, and is left out of the shares of the heat and of the medians.", "An element's sites are numbered in the order in which the structure lists them.", "Wavevectors q are in the reciprocal axes of the conventional cell.", "The remaining notes are on the crystal's structure and ground state.", "The gap in r²SCAN is typically 20 to 30% too narrow, by our tests."], "structure": {"cell": {"a": 13.872, "b": 4.418, "c": 10.848, "beta": 103.19}, "sites": [["Cs", "2a", 0, 0.0036, 0], ["Na", "4c", 0.1859, 0.4817, 0.5412], ["Be", "4c", 0.0125, 0.4754, 0.6346], ["Be", "4c", 0.1423, 0.975, 0.7017], ["Be", "4c", 0.2426, 0.4783, 0.0777], ["B", "2b", 0, 0.9692, 0.5], ["B", "4c", 0.1619, 0.4763, 0.8357], ["B", "4c", 0.1661, 0.4908, 0.2758], ["O", "2b", 0, 0.2784, 0.5], ["O", "4c", 0.0538, 0.8116, 0.6011], ["O", "4c", 0.0886, 0.4959, 0.3325], ["O", "4c", 0.1096, 0.3217, 0.7313], ["O", "4c", 0.1553, 0.4941, 0.1478], ["O", "4c", 0.1636, 0.7857, 0.8346], ["O", "4c", 0.2116, 0.3196, 0.9394], ["O", "4c", 0.2386, 0.9826, 0.6422]], "relaxed_in": "r²SCAN", "starting_structure": "a measured one from the Crystallography Open Database"}, "values": {"conductivity_W_per_m_K": 1.8, "conductivity_by_axis_W_per_m_K": {"a": 1.6, "b": 1.9, "c": 1.8}, "principal_conductivities_W_per_m_K": [1.3, 1.9, 2.1], "isotopically_pure_conductivity_W_per_m_K": 1.8, "conductivity_in_100_nm_grains_W_per_m_K": 1.8, "conductivity_by_axis_within_one_100_nm_grain_W_per_m_K": {"a": 1.5, "b": 1.9, "c": 1.7}, "frequency_below_which_heat_is_carried_in_100_nm_grains_cm-1": {"50%": 312, "90%": 590}, "percent_of_heat_by_the_lowest_three_branches_in_100_nm_grains": 8, "lattice_thermal_diffusivity_mm2_per_s": 0.86, "isochoric_heat_capacity_MJ_per_m3_K": 2.1, "heat_carriers": {"median_free_path_nm": null, "median_speed_km_per_s": 2.2, "median_lifetime_ps": null, "percent_of_heat_capacity_that_carries_half_the_heat": null}, "frequency_below_which_heat_is_carried_cm-1": {"50%": 310, "90%": 587}, "percent_of_heat_by_frequency_cm-1": {"0 to 100": 18, "100 to 200": 17, "200 to 300": 14, "300 to 400": 14, "400 to 500": 15, "500 to 600": 13, "600 to 700": 4, "700 to 800": 2, "over 800": 3}, "percent_of_heat_by_branch": {"1": 3, "2": 3, "3": 2, "4": 1, "5": 4, "6": 3, "7 to 87": 85}, "modes_that_carry_the_most_heat": [{"branch": 1, "at": "q = (1/3, 0, 0)", "equivalent_wavevectors": 2, "frequency_cm-1": 27, "speed_km_per_s": 3.7, "lifetime_ps": null, "percent_of_heat": null}, {"branch": 1, "at": "q = (1/3, 0, −1/3)", "equivalent_wavevectors": 2, "frequency_cm-1": 29, "speed_km_per_s": 2.7, "lifetime_ps": null, "percent_of_heat": null}, {"branch": 5, "at": "q = (1/3, 0, 0)", "equivalent_wavevectors": 2, "frequency_cm-1": 58, "speed_km_per_s": 3.3, "lifetime_ps": null, "percent_of_heat": null}, {"branch": 19, "at": "q = (2/3, 2/9, −1/3)", "equivalent_wavevectors": 4, "frequency_cm-1": 218, "speed_km_per_s": 5.7, "lifetime_ps": null, "percent_of_heat": null}, {"branch": 11, "at": "q = (0, 0, 1/3)", "equivalent_wavevectors": 2, "frequency_cm-1": 122, "speed_km_per_s": 6.8, "lifetime_ps": null, "percent_of_heat": null}, {"branch": 19, "at": "q = (1/3, 2/9, −1/3)", "equivalent_wavevectors": 4, "frequency_cm-1": 216, "speed_km_per_s": 5.6, "lifetime_ps": null, "percent_of_heat": null}, {"branch": 7, "at": "q = (1/3, 1/9, 0)", "equivalent_wavevectors": 4, "frequency_cm-1": 93, "speed_km_per_s": 4.4, "lifetime_ps": null, "percent_of_heat": null}, {"branch": 7, "at": "q = (1/3, 0, 0)", "equivalent_wavevectors": 2, "frequency_cm-1": 86, "speed_km_per_s": 5.7, "lifetime_ps": null, "percent_of_heat": null}], "heat_capacity_weighted_anharmonic_linewidth_percent_of_frequency": 3.6, "cubic_forces_at_classical_thermal_displacements_percent_of_harmonic": 13, "four_phonon_percent_of_heat_carrying_phonons_scattering": 11, "tunnelling_percent_of_conductivity": 37}, "ground_state": {"method": "r²SCAN", "program": "dft", "energy_above_hull_meV_per_atom": 7, "magnetic_order": "none"}, "notes_on_the_results": {"notes": ["The isotopes' scattering is by Tamura's formula, with each atom's density of modes from our own sum over 11,494 wavevectors, in place of phono3py's widths.", "The four-phonon rates are our own sum of the golden rule. Beside the quartic constants, their amplitude has the cubic ones in second order, which cancel much of the quartic term where stiff bonds swing.", "Resonances, which the three-phonon rates already count, are subtracted from the four-phonon ones, and a rate that then falls below zero is set to zero.", "The direction of the lowest principal value lies 31° from a.", "The conductivity along a and c may not be converged, since the mesh of phonons has no more wavevectors along a and c than the coarser one that checks it.", "In a piezoelectric crystal single modes' lifetimes are sensitive to the dynamical quadrupoles, which are left out. So the listed modes have no lifetimes or shares of the heat, and only the speed is given for the carriers.", "The conductivity would be 10% higher without four-phonon scattering, and unchanged in the relaxation-time approximation.", "The grains' walls are taken to scatter every phonon. The conductivity in grains includes 0.67 W/(m K) of tunnelling, which was calculated again with the walls' scattering added to the modes' widths. The values by axis within one grain include tunnelling.", "Tunnelling isn't calculated again for the mean values without four-phonon scattering and with one isotope of each element, but is held at 0.66 W/(m K).", "By the fitted force constants, the lowest optical mode at Γ is 45 cm⁻¹, with 55% of its kinetic energy on O (34% on O3) and 30% on Cs; and the lowest mode of the waves that double the cell, at q = (1/2, 1/2, 0), is 28 cm⁻¹, moving the atoms mostly along c, with 95% of its kinetic energy on Cs. Under 40 cm⁻¹ the fit can be off by tens of cm⁻¹, and can hide a weak instability. A mode can be low because its atoms are heavy, so these shares needn't show which atom is held most loosely.", "A separate calculation of its harmonic spectrum, by frozen waves, found no imaginary mode at its own wavevectors."]}, "run_times": {"this_property": ["Drawing of randomly displaced supercells: 7 s on 4 vCPUs (AMD EPYC).", "r²SCAN single point, 19 runs: from 5 s (145 atoms, 1 k-point) to 20 s (145 atoms, 6 k-points) on 16 vCPUs, summing to 3.0 min.", "r²SCAN single point, 7 runs: from 3 s (145 atoms, 4 k-points) to 4 s (145 atoms, 6 k-points) on one H100 GPU, summing to 24 s.", "r²SCAN single point, 120 runs: from 8 s (116 atoms, 2 k-points) to 2.8 min (145 atoms, 4 k-points) on 4 vCPUs, summing to 59 min.", "r²SCAN DFPT permittivity and Born charges with their ground state (29 atoms, 30 k-points, further k-points of its own for the field's response): 56 s on 4 vCPUs (Intel Xeon 6975P-C).", "phono3py and our own script, phonon Boltzmann transport with three-phonon scattering and randomly sampled four-phonon processes, after a fit of force constants to given forces (29 atoms, 162 three-phonon q-points): 24 min on 60 vCPUs (AMD EPYC).", "Together these used 29 vCPU-hours and 24 s of an H100."]}}